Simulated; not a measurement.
{"formula": "As2Te3", "space_group": "P2_1/m", "property": "surface energy and band edges", "of": {"face": "(0 0 1)", "termination": "8 Te, with As at 1.36 Å beneath it as cut"}, "method": {"name": "r²SCAN+rVV10 on a slab", "program": "dft", "known_error": "In our r²SCAN tests on ten faces, ionisation energies were 0.8 eV too low on average and up to 1.7 (MgO and ZnO), and seven faces' affinities 0.4 eV off on average and up to 1.2; the surface energy is untested."}, "notes": ["Layers, chains or molecules can stay where the learned potential left them, with forces under the limit, so the outer atoms' moves are unsure.", "The cut breaks no bond between nearest neighbours.", "The slab is bare and stoichiometric. A learned potential (PET-OMat) chose its cut and starting positions, from which r²SCAN+rVV10 relaxed it, with its middle held. A reconstruction may have been missed.", "The remaining notes are on the crystal's structure and ground state.", "A real form can lie above another if it is made at high pressure or temperature. DFT can also misrank two forms, as r²SCAN puts rutile above anatase, and hcp Co above bcc.", "With spin–orbit coupling a gap in r²SCAN+rVV10 is usually too narrow, so it needn't be nearer the real one than the gap without."], "caution": "The crystal's structure or ground state is in some doubt; see the notes after the results.", "structure": {"cell": {"a": 7.008, "b": 16.234, "c": 10.328, "beta": 103.06}, "sites": [["As", "2e", 0.386, 0.25, 0.2093], ["As", "2e", 0.6016, 0.25, 0.8171], ["As", "4f", 0.1007, 0.1293, 0.821], ["As", "4f", 0.1053, 0.6209, 0.8076], ["As", "4f", 0.4005, 0.5091, 0.177], ["Te", "2a", 0, 0, 0], ["Te", "2e", 0.208, 0.25, 0.6577], ["Te", "2e", 0.7707, 0.25, 0.3475], ["Te", "2e", 0.9923, 0.25, 0.9927], ["Te", "4f", 0.2181, 0.0007, 0.6581], ["Te", "4f", 0.2716, 0.1243, 0.3479], ["Te", "4f", 0.2895, 0.6249, 0.342], ["Te", "4f", 0.4941, 0.1256, 0.993]], "relaxed_in": "r²SCAN+rVV10", "starting_structure": "a calculated one from the Materials Project", "slab": {"atoms": 120, "thickness_A": 30.2, "surface_cell": {"a": 7.01, "b": 16.23, "gamma": 90.0}}}, "values": {"surface_energy_J_per_m2": 0.17, "cleavage_energy_meV_per_A2": 21.8, "ionisation_energy_eV": 4.79, "electron_affinity_eV": 4.39, "gap_at_face_eV": 0.4, "tensile_surface_stress_averaged_over_directions_N_per_m": 0.2, "outer_atoms_move_out_from_slab_middle_A": {"Te": 0.02}}, "ground_state": {"method": "r²SCAN+rVV10", "program": "dft", "energy_above_hull_meV_per_atom": 16, "magnetic_order": "none"}, "notes_on_the_results": {"notes": ["HSE06 wasn't run on this slab, and so gives no band edges, but it gives the crystal a gap of 0.62 eV.", "The values leave out spin–orbit coupling, which takes the crystal's gap from 0.40 to 0.28 eV, and can move both band edges.", "The remaining notes are on the crystal's structure and ground state.", "The crystal lies 16 meV per atom above another structure of this formula, a measured one (COD 9017478) in space group C2/m, whose strongest bonds, judged by their lengths, form chains.", "The ground state's band edges weren't searched for again with spin–orbit coupling, so its gap with that may be too wide.", "In r²SCAN+rVV10, a gap as narrow as this crystal's is often half the real one, or less."]}, "run_times": {"this_property": ["The learned potential PET-OMat, first guess at the structure, which DFT may not use (40 atoms): 13 s on 4 vCPUs (AMD EPYC).", "The learned potential PET-OMat, screening and relaxations of candidate slabs, 2 runs: 1.9 min (at most 173 atoms, 2 faces) and 6.1 min (at most 128 atoms, 13 faces) on 16 vCPUs (AMD EPYC).", "r²SCAN+rVV10 relaxation in a fixed cell, 2 runs (8 k-points, cell with vacuum): 3.6 min (80 atoms, 8 steps) and 4.8 min (120 atoms, 6 steps) on 16 vCPUs (AMD EPYC).", "r²SCAN+rVV10 single point, 3 runs: from 43 s (40 atoms, 32 k-points) to 2.4 min (120 atoms, 8 k-points, cell with vacuum) on 16 vCPUs (AMD EPYC), summing to 4.6 min.", "r²SCAN+rVV10 single point with band energies, 3 runs: from 20 s (40 atoms, 12 k-points, bands at 1 k-point) to 5.3 min (120 atoms, 8 k-points, bands at 14 k-points, cell with vacuum) on 16 vCPUs (AMD EPYC), summing to 6.1 min.", "HSE06 single point with band energies (40 atoms, 6 k-points, bands at 6 k-points): 95 s on 32 vCPUs (AMD EPYC).", "Together these used 8.1 vCPU-hours."]}}